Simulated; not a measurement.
{"formula": "BaZn3As3", "space_group": "Pm-3n", "property": "plasma frequency and Fermi velocity", "method": {"name": "r²SCAN", "program": "The DFT code and BoltzTraP2 26.3.1", "known_error": "In our tests on 28 metals, its plasma frequencies missed the measured ones by 13% in the median and were mostly too high, most of all in the magnets Fe and FeSn, at 1.7 and 2.6 times the measured."}, "notes": ["BoltzTraP2 interpolated the bands from 84 irreducible k-points. The sums over the Fermi surface are at 300 K, without spin–orbit coupling. The plasma frequency is Drude's, unscreened. All electrons are taken to have one mean free path λ, which isn't calculated. Correlations that make electrons heavier are left out."], "structure": {"cell": {"a": 6.935}, "sites": [["Ba", "2a", 0, 0, 0], ["Zn", "6c", 0.25, 0, 0.5], ["As", "6d", 0.25, 0.5, 0]], "relaxed_in": "r²SCAN", "starting_structure": "a calculated one from the Alexandria database"}, "values": {"plasma_frequency_eV": 3.57, "rms_fermi_velocity_1e5_m_per_s": 9.06, "resistivity_times_mean_free_path_1e-16_ohm_m2": 35.1}, "ground_state": {"method": "r²SCAN", "program": "dft", "energy_above_hull_meV_per_atom": 58, "magnetic_order": "none"}, "notes_on_the_results": {"notes": ["On their own k-mesh, these sums have 0.14 states per eV and atom at the Fermi level."]}, "run_times": {"this_property": ["r²SCAN single point with band energies (14 atoms, 128 k-points, bands at 19 k-points): 29 s on 4 vCPUs (Intel Xeon).", "r²SCAN single point with band energies, 4 runs (14 atoms, 128 k-points): from 7 s (bands at 84 k-points) to 18 s (bands at 320 k-points) on 16 vCPUs, summing to 57 s.", "BoltzTraP2, band interpolation and Boltzmann transport, 3 runs (14 atoms, 3 bands): from 5 s (19 irreducible k-points) to 6 s (84 irreducible k-points) on 4 vCPUs (AMD EPYC), summing to 16 s.", "Together these used 18 vCPU-minutes."]}}